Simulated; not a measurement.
{"property": "hyperfine couplings of a paramagnetic defect, as ESR and ENDOR would see them", "host": "β-Ga₂O₃", "formula": "Ga2O3", "defect": "an interstitial O next to an interstitial O", "symbol": "O_i–O_i", "charge": -1, "spin_S": "1/2", "method": "Every coupling is calculated by DFT, and not measured, in the plane-wave PAW program VASP 6.6.1 (a patched build), with the tensors as in Szász, Hornos, Marsman and Gali (Phys. Rev. B 88, 075202). Each is under its method's name: the screened hybrid HSE06; DD-PBE0, an unscreened hybrid with a share of 1/ε∞ = 0.265 of exact exchange (with ε∞ from r²SCAN in our DFT code); the meta-GGA r²SCAN; or the GGA PBEsol. With less exact exchange a trapped carrier tends to spread further. The cell has 170 sites, on r²SCAN's lattice from our DFT code, with the Γ point alone, a cutoff of 405 eV and the PAW files Ga_d_GW and O. The starting structure and the spin came from an earlier search over sites, shapes and spins, in r²SCAN and HSE06 in our DFT code. HSE06 relaxed it at that spin, aiming at forces under 0.05 eV/Å. Each method was then made self-consistent at that one structure and spin, from HSE06's orbitals. The contact term includes VASP's perturbative term for the core's polarisation at O, which VASP finds with a GGA's potential in every method. It leaves out the frozen core's polarisation at Ga. The calculation is scalar-relativistic, with no spin–orbit coupling, and so has no g shift and no orbital term. It has no vibrations either. Nuclear spins, moments and abundances are from EasySpin's table, after Stone (IAEA INDC(NDS)-0658 and 0650).", "lab_check": "For nuclei other than transition-metal guests' own, the method passed its check against 73 measured couplings of 45 centres: HSE06's median error in a coupling's size was 7%, with 65 within 30%. DD-PBE0's was 7%, r²SCAN's 10% and PBEsol's 19%. HSE06's median error in 16 measured quadrupole couplings' sizes was 8%, and 58 of 71 centres had the point group of their source's model. Signs weren't checked, and many of the measured values were read from abstracts or from others' tables. Another 8 measured centres have no finished calculation.", "known_error": "In tests in HSE06 on a few centres, the largest coupling of the atom with the most spin changed by up to 7% in a cell twice as large (5 centres, in SiC, AlN, Si₃N₄ and HfO₂), by up to 3% with a higher cutoff and finer grids (9 centres), and by under 1% when relaxed further (10). In the first two of those tests, weaker couplings changed by up to 11% and 6%. All of those were at the Γ point. For five more centres in smaller cells of InGaZnO₄, In₂O₃ and ZnO, three of them at a mean-value point, the higher cutoff and finer grids changed none by over 4%. In narrower gaps the spin reaches further, and the errors are larger: for Se⁺ in Si, in PBEsol, 512 sites on a mesh changed the nearest Si's coupling by about 20%, and a weaker one by over a factor of two. Each PAW file was tested on a few small radicals or free ions, against all-electron X2C in PySCF in the same functional, with the coupling's operator by our own code. Each isotope below has VASP's error in a for the worst test with s-like spin, and for the worst with pure p or d spin, whose a comes from polarisation alone, where there was such a test. Those errors are percentages of the all-electron HSE06 value, and a positive one lies on the side away from zero. With p or d spin, much of r²SCAN's and PBEsol's difference from HSE06 in a is this error in the core's treatment, so b and the atoms' spins compare the functionals more fairly. The field gradients weren't tested in that way. Quadrupole couplings of B, Zn, Ga, Ge and In may be somewhat off. Searching 61 defects again, with three times the random moves, found a lower state at 7 of their 183 stable charges (4%).", "definitions": "Couplings are for H = S·A·I, with the state's whole spin S, and include the sign of the isotope's magnetic moment. The isotropic part a is the contact term. The axial part b is half of the dipolar principal value of largest size, so an axial tensor has a + 2b along its axis and a − b across it. At g = 2, 28.0 MHz splits a line by 1 mT. Vzz is the electric field gradient's principal value of largest size, and η is |Vxx − Vyy|/|Vzz|. In the methods other than HSE06, b and Vzz are from the principal values whose axes lie nearest to HSE06's. An atom's spin is the net spin, in electrons, of all the space that is nearer to it than to any other atom, so a vacancy's is shared among its neighbours. The parts by angular momentum are those within its PAW sphere, which misses much of a diffuse orbital and can take in some of a neighbour's. Places are in Å from the defect's middle. They and the axes are in the Cartesian frame of the primitive cell below. A small v is a vacancy.", "notes": ["In the search this charge was never the lowest, at any Fermi level in the gap, so it would be seen only out of equilibrium, as after light or irradiation."], "structure_in_HSE06": {"in_words": "One O lies between the sites, with 1 O at 1.30 Å and 1 Ga at 1.97 Å. One O lies between the sites, with 1 O at 1.30 Å and 1 Ga at 1.97 Å. Those two atoms are 1.30 Å apart.", "atoms_as_element_x_y_z_spin": ["O -0.26 -0.31 -0.51 0.45", "O 0.26 0.31 0.51 0.45", "Ga 1.76 -0.75 1.18 0.00", "Ga -1.77 0.75 -1.18 0.00", "O 0.34 -0.83 2.55 0.04", "O -0.34 0.83 -2.55 0.04", "O -2.01 0.83 0.71 0.00", "O 2.02 -0.83 -0.71 0.00", "Ga -1.65 -2.27 -1.14 0.00", "Ga 1.65 2.27 1.14 0.00", "O -1.30 -2.28 0.67 0.01", "O 1.29 2.29 -0.67 0.01", "Ga 1.68 0.78 -1.86 0.00", "Ga -1.68 -0.78 1.86 0.00", "O 2.69 0.80 1.52 0.00", "O -2.69 -0.80 -1.52 0.00"]}, "spin_on_all_atoms_by_element": {"HSE06": {"Ga": -0.01, "O": 1.01}, "DD-PBE0": {"Ga": -0.01, "O": 1.01}, "r²SCAN": {"Ga": 0.0, "O": 1.0}, "PBEsol": {"Ga": 0.0, "O": 1.0}}, "isotopes": {"¹⁷O": {"I": "5/2", "γ/2π_MHz/T": -5.774, "Q_barn": -0.0256, "natural_abundance_percent": 0.038, "tests_on_radicals": {"with s-like spin": {"all_electron_a_in_HSE06_MHz": -275, "VASP's_error_percent": {"HSE06": 3, "r²SCAN": 15, "PBEsol": 6}}, "with pure p spin": {"all_electron_a_in_HSE06_MHz": -58.8, "VASP's_error_percent": {"HSE06": 5, "r²SCAN": 69, "PBEsol": 19}}, "VASP's_error_in_b_in_HSE06_percent": 2}}, "⁶⁹Ga": {"I": "3/2", "γ/2π_MHz/T": 10.248, "Q_barn": 0.171, "natural_abundance_percent": 60.108, "tests_on_radicals": {"with s-like spin": {"all_electron_a_in_HSE06_MHz": 1783, "VASP's_error_percent": {"HSE06": -1, "r²SCAN": -3, "PBEsol": 0}}, "with pure p spin": {"all_electron_a_in_HSE06_MHz": -310, "VASP's_error_percent": {"HSE06": 22, "r²SCAN": 31, "PBEsol": 5}}, "VASP's_error_in_b_in_HSE06_percent": -2}}}, "about_the_shells": "No symmetry was imposed on the runs. The approximate point group has those of the crystal's operations that keep the nearby atoms within 0.07 Å (0.2 Å in a flexible network, if its bonds match), and the main spins and their couplings within 15%, in HSE06 or on a mesh if one was run. Spins and tensors are averaged over it, since the supercell and its k-point often have less symmetry than the defect. Where they split like nuclei by more than that, the group found is too low. A shell is the nuclei of one element that lie about as far from the defect's middle and whose principal values match within about 5% of the largest, by symmetry or by chance. Its values are their mean, and its place, neighbours and axis are those of one of them. Only the defect's own atoms, those with the most spin and the most strongly coupled are given, and none that lies nearly as close to the defect's image in the next cell. The values are for one frozen structure, whose spin can be gathered on fewer atoms than ESR finds. A real centre that hops or tunnels between like distortions shows their average, and one on another of the host's sites may differ.", "approximate_point_group": "Ci", "shells": [{"nucleus": "¹⁷O", "count": 2, "role": "the defect's own and the one with the most spin in HSE06", "place_Å": "-0.26 -0.31 -0.51", "neighbours": "1 O at 1.30 Å and 1 Ga at 1.97 Å", "spin_on_each_atom": {"HSE06": 0.446, "DD-PBE0": 0.448, "r²SCAN": 0.428, "PBEsol": 0.406}, "spin_in_its_sphere_in_HSE06": {"s": 0.008, "p": 0.381}, "isotropic_a_MHz": {"HSE06": -42.8, "DD-PBE0": -43.6, "r²SCAN": -61.6, "PBEsol": -20.9}, "core's_part_of_a_in_HSE06_MHz": 67.4, "axial_b_MHz": {"HSE06": -82.1, "DD-PBE0": -82.6, "r²SCAN": -78.7, "PBEsol": -72.0}, "principal_values_in_HSE06_MHz": [-207, 41.1, 37.6], "axis_of_b_in_HSE06": "-0.49 -0.57 0.66", "quadrupole_coupling_eQVzz/h_MHz": {"HSE06": -14.3, "DD-PBE0": -14.3, "r²SCAN": -14.5, "PBEsol": -13.9}, "η_in_HSE06": 0.94}, {"nucleus": "⁶⁹Ga", "count": 2, "place_Å": "1.76 -0.75 1.18", "from_the_nearest_atom_with_the_most_spin_Å": 1.97, "neighbours": "5 O at 1.84 to 1.98 Å", "spin_on_each_atom": {"HSE06": -0.004, "DD-PBE0": -0.004, "r²SCAN": -0.004, "PBEsol": -0.003}, "spin_in_its_sphere_in_HSE06": {"s": -0.002, "p": -0.004}, "isotropic_a_MHz": {"HSE06": -33.6, "DD-PBE0": -33.2, "r²SCAN": -41.3, "PBEsol": -37.9}, "axial_b_MHz": {"HSE06": -0.67, "DD-PBE0": -0.67, "r²SCAN": -0.8, "PBEsol": -0.55}, "principal_values_in_HSE06_MHz": [-34.9, -33.2, -32.7], "axis_of_b_in_HSE06": "0.95 -0.13 -0.28", "quadrupole_coupling_eQVzz/h_MHz": {"HSE06": 22.8, "DD-PBE0": 22.9, "r²SCAN": 22.1, "PBEsol": 21.8}, "η_in_HSE06": 0.95}, {"nucleus": "¹⁷O", "count": 2, "place_Å": "0.34 -0.83 2.55", "from_the_nearest_atom_with_the_most_spin_Å": 2.34, "neighbours": "4 Ga at 1.98 to 2.13 Å", "spin_on_each_atom": {"HSE06": 0.035, "DD-PBE0": 0.034, "r²SCAN": 0.044, "PBEsol": 0.049}, "spin_in_its_sphere_in_HSE06": {"s": 0.002, "p": 0.031}, "isotropic_a_MHz": {"HSE06": -16.1, "DD-PBE0": -16.1, "r²SCAN": -18.6, "PBEsol": -15.7}, "core's_part_of_a_in_HSE06_MHz": 5.09, "axial_b_MHz": {"HSE06": -6.58, "DD-PBE0": -6.43, "r²SCAN": -7.96, "PBEsol": -8.44}, "principal_values_in_HSE06_MHz": [-29.3, -9.57, -9.43], "axis_of_b_in_HSE06": "0.21 -0.40 0.89", "quadrupole_coupling_eQVzz/h_MHz": {"HSE06": -1.36, "DD-PBE0": -1.37, "r²SCAN": -1.24, "PBEsol": -1.18}, "η_in_HSE06": 0.48}, {"nucleus": "¹⁷O", "count": 2, "place_Å": "-1.30 -2.28 0.67", "from_the_nearest_atom_with_the_most_spin_Å": 2.52, "neighbours": "3 Ga at 1.84 to 1.96 Å", "spin_on_each_atom": {"HSE06": 0.014, "DD-PBE0": 0.014, "r²SCAN": 0.019, "PBEsol": 0.023}, "spin_in_its_sphere_in_HSE06": {"s": 0.001, "p": 0.013}, "isotropic_a_MHz": {"HSE06": -7.96, "DD-PBE0": -7.83, "r²SCAN": -10.2, "PBEsol": -10.4}, "core's_part_of_a_in_HSE06_MHz": 2.0, "axial_b_MHz": {"HSE06": -3.04, "DD-PBE0": -2.97, "r²SCAN": -3.76, "PBEsol": -4.08}, "principal_values_in_HSE06_MHz": [-14.0, -5.04, -4.81], "axis_of_b_in_HSE06": "0.43 0.67 -0.60", "quadrupole_coupling_eQVzz/h_MHz": {"HSE06": 5.55, "DD-PBE0": 5.54, "r²SCAN": 5.34, "PBEsol": 5.44}, "η_in_HSE06": 0.34}, {"nucleus": "⁶⁹Ga", "count": 2, "place_Å": "-1.65 -2.27 -1.14", "from_the_nearest_atom_with_the_most_spin_Å": 2.48, "neighbours": "4 O at 1.84 to 1.88 Å", "spin_on_each_atom": {"HSE06": 0.0, "DD-PBE0": 0.0, "r²SCAN": 0.0, "PBEsol": 0.001}, "spin_in_its_sphere_in_HSE06": {"s": -0.001, "p": -0.001, "d": 0.001}, "isotropic_a_MHz": {"HSE06": -9.92, "DD-PBE0": -10.0, "r²SCAN": -8.59, "PBEsol": -5.88}, "axial_b_MHz": {"HSE06": 0.87, "DD-PBE0": 0.87, "r²SCAN": 0.86, "PBEsol": 0.96}, "principal_values_in_HSE06_MHz": [-10.9, -10.7, -8.18], "axis_of_b_in_HSE06": "0.55 0.83 0.09", "quadrupole_coupling_eQVzz/h_MHz": {"HSE06": -14.2, "DD-PBE0": -14.3, "r²SCAN": -14.1, "PBEsol": -14.0}, "η_in_HSE06": 0.84}, {"nucleus": "⁶⁹Ga", "count": 2, "place_Å": "1.59 3.81 -1.80", "from_the_nearest_atom_with_the_most_spin_Å": 4.4, "neighbours": "6 O at 1.92 to 2.08 Å", "spin_on_each_atom": {"HSE06": 0.001, "DD-PBE0": 0.001, "r²SCAN": 0.002, "PBEsol": 0.002}, "spin_in_its_sphere_in_HSE06": {"p": 0.001, "d": 0.001}, "isotropic_a_MHz": {"HSE06": 5.68, "DD-PBE0": 5.47, "r²SCAN": 8.75, "PBEsol": 13.3}, "axial_b_MHz": {"HSE06": 0.98, "DD-PBE0": 0.96, "r²SCAN": 1.21, "PBEsol": 1.42}, "principal_values_in_HSE06_MHz": [7.64, 4.74, 4.67], "axis_of_b_in_HSE06": "0.16 0.80 -0.58", "quadrupole_coupling_eQVzz/h_MHz": {"HSE06": 10.8, "DD-PBE0": 10.9, "r²SCAN": 10.5, "PBEsol": 10.5}, "η_in_HSE06": 0.66}, {"nucleus": "⁶⁹Ga", "count": 2, "place_Å": "0.16 -2.27 3.89", "from_the_nearest_atom_with_the_most_spin_Å": 4.26, "neighbours": "6 O at 1.94 to 2.11 Å", "spin_on_each_atom": {"HSE06": 0.002, "DD-PBE0": 0.002, "r²SCAN": 0.002, "PBEsol": 0.003}, "spin_in_its_sphere_in_HSE06": {"p": 0.001, "d": 0.001}, "isotropic_a_MHz": {"HSE06": 4.03, "DD-PBE0": 3.98, "r²SCAN": 6.53, "PBEsol": 11.4}, "axial_b_MHz": {"HSE06": 1.34, "DD-PBE0": 1.32, "r²SCAN": 1.68, "PBEsol": 1.98}, "principal_values_in_HSE06_MHz": [6.72, 2.71, 2.66], "axis_of_b_in_HSE06": "-0.17 -0.67 0.72", "quadrupole_coupling_eQVzz/h_MHz": {"HSE06": -14.1, "DD-PBE0": -14.2, "r²SCAN": -13.4, "PBEsol": -13.1}, "η_in_HSE06": 0.75}, {"nucleus": "⁶⁹Ga", "count": 2, "place_Å": "-1.68 -0.78 1.86", "from_the_nearest_atom_with_the_most_spin_Å": 2.6, "neighbours": "6 O at 1.93 to 2.13 Å", "spin_on_each_atom": {"HSE06": -0.002, "DD-PBE0": -0.002, "r²SCAN": -0.002, "PBEsol": -0.001}, "spin_in_its_sphere_in_HSE06": {"p": -0.001}, "isotropic_a_MHz": {"HSE06": -4.48, "DD-PBE0": -4.12, "r²SCAN": -5.06, "PBEsol": -6.3}, "axial_b_MHz": {"HSE06": 0.87, "DD-PBE0": 0.88, "r²SCAN": 0.85, "PBEsol": 0.81}, "principal_values_in_HSE06_MHz": [-5.59, -5.11, -2.74], "axis_of_b_in_HSE06": "-0.41 -0.34 0.85", "quadrupole_coupling_eQVzz/h_MHz": {"HSE06": 14.7, "DD-PBE0": 14.8, "r²SCAN": 14.2, "PBEsol": 14.0}, "η_in_HSE06": 0.68}], "agreement_between_methods": {"about": "Each is against HSE06. The overlap is 1 − Σ|s − s′|/Σ(|s| + |s′|) over all atoms, and is 1 where their spins are the same. The counts and the mean are over the shells above that have a principal value of 5 MHz or more in HSE06, and the mean is of the changes' sizes, in the principal value whose axis lies nearest to that of HSE06's largest. DD-PBE0 has nearly HSE06's share of exact exchange in this host, so their agreement is little test.", "DD-PBE0": {"overlap_of_the_atoms'_spins": 1.0, "shells_with_the_same_sign_of_a": "8 of 8", "same_strongest_shell": true, "mean_change_in_the_largest_principal_value_percent": 2}, "r²SCAN": {"overlap_of_the_atoms'_spins": 0.96, "shells_with_the_same_sign_of_a": "8 of 8", "same_strongest_shell": true, "mean_change_in_the_largest_principal_value_percent": 24}, "PBEsol": {"overlap_of_the_atoms'_spins": 0.92, "shells_with_the_same_sign_of_a": "8 of 8", "same_strongest_shell": true, "mean_change_in_the_largest_principal_value_percent": 47}}, "host_crystal": {"space_group": "C2/m", "primitive_cell_Å": ["0.0000 3.0398 0.0000", "-1.3888 0.0000 5.6410", "6.1283 -1.5199 0.0022"], "supercell_matrix": [[-2, -2, -1], [-4, 1, 0], [1, -1, -2]], "nearest_image_Å": 12.6}, "run_times": ["a rough start in PBEsol or PBEsol+U, an HSE06 relaxation, and the couplings in HSE06 and then in the three other methods, in VASP (172 atoms): 9,946 s on 32 vCPUs (AMD EPYC)."]}